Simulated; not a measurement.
{"formula": "Hg2OCl", "space_group": "C2/c", "property": "Bader charges", "method": {"name": "r²SCAN+rVV10, with Bader's analysis of the density", "program": "our DFT code", "known_error": "In our tests on over 100 crystals, our DFT code's and VASP's mean charges of an element differed by 0.01 e in the median, and by about 0.3 e at most, in perchlorates, where our DFT code's match a calculation with all the electrons."}, "notes": ["Sites are numbered by element in the order of the structure's list, and are given only where an element's atoms differ by 0.05 e or more.", "A Bader charge is not an oxidation state: in a salt it's usually smaller, and in an alloy it also counts how the atoms share the space.", "Our own script averages the atoms' charges, and gives any maximum of the density on a bond between two like atoms of a non-metal or metalloid to those atoms.", "The values leave out spin–orbit coupling.", "The remaining notes are on the crystal's structure and ground state.", "The gap in r²SCAN+rVV10 is typically 20 to 30% too narrow, by our tests."], "structure": {"cell": {"a": 11.902, "b": 6.576, "c": 9.459, "beta": 106.7}, "sites": [["Hg", "4c", 0.25, 0.25, 0], ["Hg", "4e", 0, 0.6641, 0.25], ["Hg", "8f", 0.0448, 0.22, 0.3921], ["O", "8f", 0.0844, 0.3473, 0.9685], ["Cl", "8f", 0.1867, 0.1458, 0.6381]], "relaxed_in": "r²SCAN+rVV10", "starting_structure": "a calculated one from the Materials Project"}, "values": {"mean_charges_e": {"Hg": 0.75, "O": -0.94, "Cl": -0.56}, "charges_of_unlike_sites_e": {"Hg1": 0.96, "Hg2": 0.91, "Hg3": 0.57}, "mean_basin_volumes_Å3": {"Hg": 23.6, "O": 13.5, "Cl": 28.0}}, "ground_state": {"method": "r²SCAN+rVV10", "program": "our DFT code", "energy_above_hull_meV_per_atom": 52, "magnetic_order": "none"}, "notes_on_the_results": {"notes": ["The remaining notes are on the crystal's structure and ground state.", "The crystal lies 52 meV per atom above another structure of this formula, a measured one (COD 9012342) in space group C2/c too but with its atoms arranged differently."]}, "run_times": {"this_property": ["Our DFT code, r²SCAN+rVV10 single point with Bader charges (16 atoms, 120 k-points): 19 s on 16 vCPUs (Intel Xeon)."]}}